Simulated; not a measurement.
{"title": "Dissociative adsorption, on bare Pt(111): N₂H₄ dissociates at a bond to H", "sort": "dissociative adsorption", "process": "Steps of this sort occur in chemical vapour and atomic layer deposition. These molecules and this surface are one of many combinations that were calculated for comparison, and need not be a working process.", "equation": "N₂H₄ → NHNH₂* + H*", "notation": "A star marks what is bound to the surface.", "surface": "bare Pt(111)", "molecules": ["N₂H₄, hydrazine"], "series": [{"series": "on several surfaces: N₂H₄ dissociates at a bond to H", "what_changes": "the surface", "here": "bare Pt(111)"}, {"series": "on bare Pt(111): HY dissociates at a bond to H", "what_changes": "the molecule HY", "here": "N₂H₄"}], "method": {"slab": "The slab was cut from the bulk crystal, with 4 atomic layers. The lowest 2 are held at the bulk's places. The cell has r²SCAN+rVV10's own lattice constants. For this record DFT relaxed all but the 32 held atoms of the slab's 64 (Pt₆₄), in a periodic cell of 11.10 by 11.10 Å at 120° (1.07 nm²) that is 22.5 Å high.", "dft": "Plane-wave PAW DFT in our DFT code, with a cutoff of 570 eV (around which the plane waves fade out), a 3×3 mesh of k-points centred on Γ, Gaussian smearing of 0.2 eV and a dipole correction. Each gas is one molecule in a box, at the same cutoff. Structures were converged on r²SCAN+rVV10's own forces, to 0.03 eV/Å unless a doubt says otherwise, by our optimiser, in which a learned potential only chooses the next point. Each energy is then a single point with a search for lower electronic states, magnetic ones included. The values in rev-vdW-DF2 and RPBE are such single points on r²SCAN+rVV10's structures, and not those methods' own minima or saddles. RPBE has no dispersion term, so can put a state that dispersion binds, as it does a large adsorbed molecule, far too high.", "search": "Paths were searched with the potential PET-MAD (PET-MAD-S 1.6, learned from r²SCAN without spin), with D3(BJ) added. From 2 choices of reacting atoms it relaxed 224 poses with the bonds half made, tried to climb from 32 of them to saddles, and drove the bonds from 20 other starts, and found 52 paths, repeats included. The choices were of these sorts: over one Pt atom; with the molecule's H brought to a Pt atom bonded to nine Pt, and its N to a Pt atom bonded to nine Pt. A second learned potential made 148 further searches for saddles and relaxed 200 poses of the adsorbed gas. 6 of the lowest paths were then tried in DFT. The record gives one that runs downhill from the gas if there is one, and otherwise the lowest, preferring those without side reactions. Each saddle has a negative curvature in DFT, and was followed down on both sides. A lower path, or another reaction altogether, may exist. Any barrier between the gas and the path's start wasn't searched for in DFT.", "zero_point_terms": "They are harmonic, from the vibrations of 8 atoms at and around the reacting bonds, with all the others held. Each is for r²SCAN+rVV10's own states, and needn't suit a method whose value is between others.", "warnings": "The optimiser's points go through the program's interface for dynamics, which can warn of a trajectory's energy whenever the search jumps to an unrelated structure. A real change of electronic state at a given structure shows against its single point, and is then listed as a doubt."}, "known_errors": ["This sort of step missed our check against measurements. Against 10 barriers from the gas to the dissociation of H₂, CH₄ and NH₃ on elemental metals, derived from experiments, r²SCAN+rVV10 was off by 0.34 eV on average (55% of their mean size), and too low in 9. Of 24 differences over 0.3 eV between those cases, r²SCAN+rVV10 had the right sign in 24, and was off by 0.26 eV (35%) on average. Most of the references are for a rigid face, where ours relaxes. That of H₂ on Ru is on the way in from the gas, where ours is a later saddle. No precursor was checked.", "In 97 random steps of this kind, searched with one potential, a second search with twice the tries found a path more than 0.1 eV lower, or one with no barrier, in 16, where barriers averaged 0.9 eV. Three slower ones hadn't ended, and neither search can find a mechanism that wasn't among its routes.", "On our structures, mostly of non-metals, VASP's single points repeated 133 of r²SCAN+rVV10's barriers to 0.008 eV on average (1% of their mean size), and 159 reaction energies to 0.012 eV (1%). A finer k-mesh moved such values by under 0.01 eV on average (under 1%), and by 0.17 eV at most.", "Energies are electronic ones, extrapolated to no smearing, with no zero-point, thermal or entropy terms and no spin–orbit coupling. They hold for this slab and coverage, and the slab's size wasn't varied for this case."], "doubts": ["Some of these results are doubtful; see the notes after them."], "reacting_bonds": {"site_and_mechanism": "with the molecule's H brought to a Pt atom bonded to nine Pt, and its N to a Pt atom bonded to nine Pt", "bonds_to_break": ["H67–N65"], "pairs_that_the_search_drew_together": ["H67–Pt60", "N65–Pt57"]}, "outcome": "One saddle was found on the path.", "values": [{"quantity": "barrier", "definition": "The energy of the saddle less that of the adsorbed complex. The path itself starts 0.15 eV above the latter, and no barrier between those two was calculated.", "eV": {"r²SCAN+rVV10": 0.84, "rev-vdW-DF2": 0.86, "RPBE": 1.11}, "agreement": "The slab's 2 methods with dispersion span 0.02 eV, or 2% of r²SCAN+rVV10's value.", "zero_point_term_to_add_eV": {"r²SCAN+rVV10": -0.19}}, {"quantity": "saddle's energy from the gas", "definition": "The energy of the saddle less that of the reactants apart. It's negative where the saddle lies below the gas's level.", "eV": {"r²SCAN+rVV10": -0.86, "rev-vdW-DF2": -0.63, "RPBE": 0.37}, "agreement": "The slab's 2 methods with dispersion agree on the sign, and span 0.23 eV, or 27% of r²SCAN+rVV10's value. RPBE, without dispersion, has the opposite sign to r²SCAN+rVV10.", "zero_point_term_to_add_eV": {"r²SCAN+rVV10": -0.09}}, {"quantity": "reverse barrier", "definition": "The energy of the saddle less that of the path's end.", "eV": {"r²SCAN+rVV10": 0.55, "rev-vdW-DF2": 0.48, "RPBE": 0.54}, "agreement": "The slab's 2 methods with dispersion span 0.07 eV, or 13% of r²SCAN+rVV10's value.", "zero_point_term_to_add_eV": {"r²SCAN+rVV10": -0.05}}, {"quantity": "adsorption energy", "definition": "The energy of the adsorbed complex less that of the reactants apart. It's negative where the gas binds, before it reacts. Only places near the reacting sites were searched.", "eV": {"r²SCAN+rVV10": -1.71, "rev-vdW-DF2": -1.5, "RPBE": -0.74}, "agreement": "The slab's 2 methods with dispersion agree on the sign, and span 0.21 eV, or 12% of r²SCAN+rVV10's value. RPBE, without dispersion, has the same sign as r²SCAN+rVV10.", "zero_point_term_to_add_eV": {"r²SCAN+rVV10": 0.09}}, {"quantity": "reaction energy", "definition": "The energy of the path's end less that of the reactants apart. It's negative where the step releases energy. The product is the minimum in which this path ends, and may not be the lowest.", "eV": {"r²SCAN+rVV10": -1.41, "rev-vdW-DF2": -1.11, "RPBE": -0.17}, "agreement": "The slab's 2 methods with dispersion agree on the sign, and span 0.30 eV, or 21% of r²SCAN+rVV10's value. RPBE, without dispersion, has the same sign as r²SCAN+rVV10.", "zero_point_term_to_add_eV": {"r²SCAN+rVV10": -0.04}}, {"quantity": "reaction energy to the lowest product found", "definition": "The same equation's energy, to the lowest product of a separate search over sites and conformers, which a learned potential proposed and DFT relaxed. No path to that product was calculated. This case's series take this value. Its route or site, before it relaxed: over one Pt atom. In it N65 is bonded to H68, N66, Pt60 and Pt55; H67 is bonded to Pt49, Pt61 and Pt64.", "eV": {"r²SCAN+rVV10": -1.71, "rev-vdW-DF2": -1.31, "RPBE": -0.18}, "agreement": "The slab's 2 methods with dispersion agree on the sign, and span 0.40 eV, or 23% of r²SCAN+rVV10's value. RPBE, without dispersion, has the same sign as r²SCAN+rVV10."}], "rate_constants": {"about": "log₁₀ of rates in s⁻¹ over one saddle at one site, by harmonic transition-state theory. Each takes its method's energies, and r²SCAN+rVV10's quantum vibrations of the atoms that the zero-point terms cover, with those under 50 cm⁻¹ raised to that. The spread is that of the methods with dispersion. It isn't the whole error, since tunnelling, other paths, anharmonic motion and the other atoms' entropy are left out. None is given where a barrier is too low for the theory, or from a molecule that the method binds by under 3kT. They haven't been checked against measurements, and aren't rates of growth or etching.", "tables": [{"of": "From the adsorbed complex over the saddle. The molecule can desorb instead, so this doesn't rank gases by how readily they react.", "rates": [{"celsius": 100, "log10_per_second": {"r²SCAN+rVV10": 2.8, "rev-vdW-DF2": 2.5, "RPBE": -0.8}, "spread_in_decades": 0.3}, {"celsius": 200, "log10_per_second": {"r²SCAN+rVV10": 4.7, "rev-vdW-DF2": 4.5, "RPBE": 1.8}, "spread_in_decades": 0.2}, {"celsius": 300, "log10_per_second": {"r²SCAN+rVV10": 5.9, "rev-vdW-DF2": 5.7, "RPBE": 3.6}, "spread_in_decades": 0.2}, {"celsius": 400, "log10_per_second": {"r²SCAN+rVV10": 6.8, "rev-vdW-DF2": 6.6, "RPBE": 4.8}, "spread_in_decades": 0.2}]}, {"of": "Backwards from the path's end over the saddle.", "rates": [{"celsius": 100, "log10_per_second": {"r²SCAN+rVV10": 5.8, "rev-vdW-DF2": 6.7, "RPBE": 5.9}, "spread_in_decades": 0.9}, {"celsius": 200, "log10_per_second": {"r²SCAN+rVV10": 7.2, "rev-vdW-DF2": 8.0, "RPBE": 7.3}, "spread_in_decades": 0.8}, {"celsius": 300, "log10_per_second": {"r²SCAN+rVV10": 8.1, "rev-vdW-DF2": 8.8, "RPBE": 8.2}, "spread_in_decades": 0.7}, {"celsius": 400, "log10_per_second": {"r²SCAN+rVV10": 8.8, "rev-vdW-DF2": 9.3, "RPBE": 8.9}, "spread_in_decades": 0.5}]}]}, "states": {"about": "All of these are r²SCAN+rVV10's, unless a key names another method. An atom's number is its place in the cell, and a bonded neighbour is any atom within about 1.3 times the sum of the covalent radii, which at a saddle can be a mere contact. Energies count from the surface before the step, with any arriving gas far away. An imaginary wavenumber is from DFT's curvature along a direction that the optimiser's model gave, so its size is a lower limit. Stiff vibrations are the harmonic ones above 1300 cm⁻¹, of the atoms around the reacting bonds alone. Where a molecule has no bound empty level, its LUMO is a state of its box. A d band's centre is taken from 10 eV below the Fermi level to 5 eV above. The dipole is the whole cell's, and is positive where its positive end is on top.", "in_order": [{"state": "the surface before the step", "is": "a minimum", "bonded_neighbours_Å": {"Pt57": "9 Pt at 2.78 to 2.79", "Pt60": "9 Pt at 2.77 to 2.79"}, "bader_charges_e": {"Pt57": -0.05, "Pt60": -0.05}, "work_function_eV": 5.82, "d_band_centres_from_the_fermi_level_eV": {"Pt57": -2.42, "Pt60": -2.42}, "dipole_e_Å": 0.0}, {"state": "the arriving gas", "is": "a molecule of N₂H₄", "lengths_Å": {"H67–N65": 1.02}, "stiff_vibrations_per_cm": [1304, 1337, 1673, 1687, 3440, 3453, 3546, 3553], "bonded_neighbours_Å": {"N65": "H68 1.01, H67 1.02, N66 1.43", "H67": "N65 1.02"}, "bader_charges_e": {"N65": -0.69, "H67": 0.33}, "homo_lumo_gap_eV": {"r²SCAN+rVV10": 5.77}}, {"state": "the adsorbed complex", "is": "a minimum off the path, the lowest that was found with the gas whole, which may lie at another site", "energy_eV": -1.71, "lengths_Å": {"H67–N65": 1.02, "N65–Pt57": 2.08, "H67–Pt57": 2.57}, "stiff_vibrations_per_cm": [1477, 1610, 1665, 3352, 3421, 3426, 3491], "bonded_neighbours_Å": {"Pt57": "N65 2.08, 9 Pt at 2.80 to 2.84", "N65": "H67 1.02, H68 1.02, N66 1.43, Pt57 2.08", "H67": "N65 1.02"}, "bader_charges_e": {"Pt57": 0.14, "N65": -0.66, "H67": 0.43, "sum over the atoms from the gas": 0.34}, "work_function_eV": 5.03, "dipole_e_Å": 0.45}, {"state": "the path's start", "is": "a minimum", "energy_eV": -1.56, "lengths_Å": {"H67–N65": 1.02, "H67–Pt60": 2.79, "N65–Pt57": 2.15}, "other_bonds_since_the_reactants": "Pt61–N66 formed"}, {"state": "the saddle", "is": "a saddle", "energy_eV": -0.86, "lengths_Å": {"H67–N65": 1.54, "H67–Pt60": 1.65, "N65–Pt57": 2.07}, "imaginary_wavenumber_per_cm": 766, "stiff_vibrations_per_cm": [1338, 1417, 1593, 3393, 3409, 3484], "bonded_neighbours_Å": {"Pt57": "N65 2.07, 9 Pt at 2.74 to 2.90", "Pt60": "H67 1.65, 9 Pt at 2.72 to 2.92", "N65": "H68 1.02, N66 1.44, Pt57 2.07", "H67": "Pt60 1.65"}, "bader_charges_e": {"Pt57": 0.16, "Pt60": -0.13, "N65": -0.61, "H67": 0.21, "sum over the atoms from the gas": 0.16}, "work_function_eV": 4.6, "dipole_e_Å": 0.72, "other_bonds_since_the_reactants": "Pt61–N66 formed"}, {"state": "the path's end", "is": "a minimum", "energy_eV": -1.41, "lengths_Å": {"H67–N65": 2.99, "H67–Pt60": 1.55, "N65–Pt57": 2.04}, "stiff_vibrations_per_cm": [1452, 1589, 2260, 3386, 3412, 3508], "bonded_neighbours_Å": {"Pt57": "N65 2.04, 9 Pt at 2.76 to 2.88", "Pt60": "H67 1.55, 9 Pt at 2.73 to 2.89", "N65": "H68 1.02, N66 1.43, Pt57 2.04", "H67": "Pt60 1.55"}, "bader_charges_e": {"Pt57": 0.19, "Pt60": -0.03, "N65": -0.54, "H67": -0.01, "sum over the atoms from the gas": 0.01}, "work_function_eV": 4.89, "dipole_e_Å": 0.54, "other_bonds_since_the_reactants": "Pt61–N66 formed"}]}, "structures": {"about": "Positions in Å of the reacting groups and the atoms that hold them, with the vacuum along +z. The slab is periodic in its plane, so two bonded atoms may be printed a cell apart. The minima and saddles are r²SCAN+rVV10's.", "the path's start": "Pt57 5.50 6.49 12.84; Pt60 6.94 3.98 12.75; Pt61 8.36 6.47 12.83; N65 6.21 6.27 14.85; N66 7.65 6.50 14.86; H67 6.06 5.28 15.05; H68 5.75 6.86 15.53; H69 8.12 5.84 15.48; H70 7.82 7.46 15.16", "the saddle": "Pt57 5.52 6.52 12.90; Pt60 6.93 3.98 12.85; Pt61 8.37 6.52 12.84; N65 6.29 6.09 14.77; N66 7.67 6.49 14.83; H67 6.50 4.64 14.30; H68 5.77 6.51 15.54; H69 8.20 5.80 15.36; H70 7.78 7.42 15.22", "the path's end": "Pt57 5.59 6.44 12.93; Pt60 6.94 3.94 12.89; Pt61 8.35 6.46 12.88; N65 6.23 6.60 14.87; N66 7.65 6.45 14.86; H67 6.86 3.71 14.42; H68 6.08 7.59 15.09; H69 7.87 5.52 15.22; H70 8.13 7.17 15.40"}, "notes_on_the_results": {"doubts": ["The program warned of the electronic state or energy of the lowest product (unconfirmed nonmagnetic state).", "The program warned of the electronic state or energy of the surface before the step (unconfirmed nonmagnetic state).", "The program warned of the electronic state or energy of the path's start (unconfirmed nonmagnetic state).", "The program warned of the electronic state or energy of the saddle (unconfirmed nonmagnetic state).", "The program warned of the electronic state or energy of the path's end (unconfirmed nonmagnetic state).", "The program warned of the electronic state or energy of the adsorbed complex (unconfirmed nonmagnetic state)."]}, "run_times": ["search for the step's paths with the learned potential PET-MAD and D3(BJ) (70 atoms): 1,262 s on 16 vCPUs (Intel Xeon).", "first guesses at the step's saddles with the learned potential PET-MAD and D3(BJ) (70 atoms): 208 s on 16 vCPUs (Intel Xeon).", "searches for saddles and their ends with a learned potential, and not DFT, 3 runs (70 atoms): 16 to 89 s each on one shared H100.", "turning groups about their bonds, with no energies: 2 s on 4 vCPUs (AMD EPYC).", "relaxations with a learned potential, and not DFT, 2 runs (70 atoms): 18 to 22 s each on one shared H100.", "checks of the proposed structures with the learned potential PET-MAD and D3(BJ), 2 runs (70 atoms): 33 to 81 s each on 8 vCPUs (AMD EPYC, Intel Xeon).", "r²SCAN+rVV10 relaxation in our DFT code, with the learned potential PET-MAD choosing the steps, 9 runs (64 to 70 atoms): 132 to 546 s each on 16 vCPUs (AMD EPYC, Intel Xeon).", "r²SCAN+rVV10 single point in our DFT code, with a search for lower electronic states, 12 runs (64 to 70 atoms): 1,340 to 6,011 s each on 16 vCPUs (AMD EPYC, Intel Xeon, Intel Xeon Platinum 8259CL).", "r²SCAN+rVV10 relaxation of a molecule in our DFT code, with the learned potential PET-MAD choosing the steps (6 atoms): 45 s on 8 vCPUs (Intel Xeon).", "r²SCAN+rVV10 single point of a molecule in our DFT code, with a search for lower electronic states (6 atoms): 23 s on 8 vCPUs (AMD EPYC).", "r²SCAN+rVV10 search for saddles and their ends in our DFT code, with the learned potential PET-MAD choosing the steps (70 atoms): 3,140 s on 16 vCPUs (AMD EPYC).", "search for the lowest product with the learned potential PET-MAD and D3(BJ) (70 atoms): 466 s on 16 vCPUs (AMD EPYC).", "rev-vdW-DF2 single point in our DFT code, with a search for lower electronic states, 2 runs (64 to 70 atoms): 267 to 547 s each on 16 vCPUs (AMD EPYC, AMD EPYC 9755).", "RPBE single point in our DFT code, with a search for lower electronic states, 2 runs (64 to 70 atoms): 257 to 536 s each on 16 vCPUs (AMD EPYC, AMD EPYC 9755).", "rev-vdW-DF2 single point of a molecule in our DFT code, with a search for lower electronic states (6 atoms): 22 s on 8 vCPUs (AMD EPYC).", "RPBE single point of a molecule in our DFT code, with a search for lower electronic states (6 atoms): 11 s on 8 vCPUs (AMD EPYC).", "rev-vdW-DF2 single points on 3 structures in our DFT code, with a search for lower electronic states (70 atoms): 1,906 s on 16 vCPUs (AMD EPYC 9755).", "RPBE single points on 3 structures in our DFT code, with a search for lower electronic states (70 atoms): 1,182 s on 16 vCPUs (Intel Xeon).", "r²SCAN+rVV10 force constants by finite differences in our DFT code, 4 runs (64 to 70 atoms): 1,236 to 3,968 s each on 16 vCPUs (AMD EPYC, Intel Xeon).", "r²SCAN+rVV10 force constants by finite differences in our DFT code (6 atoms): 117 s on 8 vCPUs (AMD EPYC)."]}